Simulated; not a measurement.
{"formula": "Sr3GeO5", "space_group": "P4/ncc", "property": "point defect", "of": {"defect": "Eu on Sr's site", "site": ["Sr", "8f", 0.0558, 0.9442, 0.25]}, "method": {"name": "HSE06 supercell at one k-point, with the atoms held where r²SCAN left them after a search in PBEsol, and corrected for its size", "program": "VASP 6.6.1, with our DFT code for the band gap and the permittivities, and pydefect 0.10.1 for the correction", "known_error": "Levels of a 4f shell weren't checked against measurement, but in r²SCAN Eu's lay 1.1 and 2.9 eV nearer the valence band, in two crystals, than an empirical model of spectra puts them."}, "notes": ["Each charge's spin was set by Hund's rule.", "The remaining notes are on the crystal's structure and ground state.", "The gap in r²SCAN is typically 20 to 30% too narrow, by our tests."], "caution": "Some of these results are doubtful; see the notes after them.", "structure": {"origin_choice": 2, "cell": {"a": 7.074, "c": 11.116}, "sites": [["Sr", "4c", 0.25, 0.25, 0.0114], ["Sr", "8f", 0.0558, 0.9442, 0.25], ["Ge", "4b", 0.75, 0.25, 0], ["O", "4c", 0.25, 0.25, 0.2921], ["O", "16g", 0.0755, 0.663, 0.4023]], "relaxed_in": "r²SCAN", "starting_structure": "a calculated one from the Alexandria database"}, "values": {"stable_charges": null, "transition_levels": null}, "ground_state": {"method": "r²SCAN", "program": "our DFT code", "energy_above_hull_meV_per_atom": 6, "magnetic_order": "none"}, "notes_on_the_results": {"notes": ["Charges from +3 to −1 were calculated, in a supercell of 72 atoms whose images lie 10.0 Å apart. There, at one mean-value k-point, away from Γ, VASP relaxed 19 defect structures with PBEsol, and then, with r²SCAN, the best at each charge that the defect held. A relaxation stops, often at its first step in the second functional, once it is predicted to gain under 4 meV more in the first or 8 meV in the second, and that gain is counted. One that runs out of steps may have up to 50 meV left. The size correction (after Kumagai and Oba) uses a static permittivity of 11.0 to 14.0 by axis. Of two sites it is on the one that is lowest at a charge of +1, by 0.01 eV in PBEsol. Its other charges were started only there, and on another site its levels may differ.", "VASP then ran HSE06 on two of the defect's structures and on the perfect cell, with the atoms held. Those are the states that were stable in r²SCAN or might become so, with any other spin that lay lowest in PBEsol but that neither of the two could hold, and the hybrid hasn't tested any other charge. The valence-band top is the perfect cell's highest level, moved by r²SCAN's step from its k-point to the true top, and the gap of 4.6 eV is HSE06's by our DFT code.", "Its levels in HSE06 aren't settled, since not every run finished soundly.", "Counting from the valence-band top, the study from r²SCAN's energies, in the same gap, has (+1/0) at 2.66 eV.", "These further numbers aren't settled. HSE06 has only a state at a charge of 0, and so no level."]}, "run_times": {"this_property": ["Our DFT code, r²SCAN single point (36 atoms, 16 k-points): 12 s on 4 vCPUs (Intel Xeon).", "Our DFT code, HSE06 single point with band energies (36 atoms, 18 k-points, bands at 1 k-point): 2.5 min on 16 vCPUs (Intel Xeon).", "Our DFT code, r²SCAN single point with band energies (36 atoms, 32 k-points, bands at 4 k-points): 21 s on 4 vCPUs (Intel Xeon).", "Our DFT code, r²SCAN DFPT Γ-point phonons, permittivity and Born charges with their ground state (36 atoms, 16 k-points, further k-points of its own for the field's response): 1.8 min on 16 vCPUs (AMD EPYC).", "pydefect, finite-size charge corrections, 19 runs: 2 to 3 s each on 4 vCPUs, summing to 48 s.", "Its runs, timed or not, include those on the perfect crystal, and the semilocal search for the defect's structures."]}}